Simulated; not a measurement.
{"step": "cyclo[CH(Si)CHCHCHCH]* → (Cp)* + Si*", "abbreviations": {"Cp": "cyclopentadienyl, C5H5"}, "face": "CoSi(100)", "about": "Part of a network of reactions for the thermal atomic layer deposition of CoSi on itself. The slab was cut from the crystal at rev-vdW-DF2's lattice (a = 4.419 Å), and is 7.5 Å thick, with its lowest 50% of atoms held and Co and Si outermost. In rev-vdW-DF2 it had the lowest surface energy, by only 1 to 3%, of 29 endings of 6 low-index faces that aren't polar, each in its smallest cell, at chemical potentials midway between those of the film's equilibria with its two neighbouring solids. In rev-vdW-DF2's tests of this slab with Cl, CO and an adatom, a finer k-mesh than the energies' moved an energy of adsorption by up to 0.008 eV (0.5%), a wider cell (where the site was the same) by 0.005 eV (0.3%), and more held layers by 0.01 eV (0.7%), where the percentages are of those energies' mean size. The clean slab has no moment in rev-vdW-DF2, but r²SCAN+rVV10 has a magnetic state that is 20 meV an atom lower, which isn't used.", "method": "Plane-wave PAW DFT in our DFT code. rev-vdW-DF2 made the structures and vibrations, from starts that learned potentials proposed, and r²SCAN+rVV10, optB88-vdW and RPBE are single points on those structures. optB88-vdW is close kin to rev-vdW-DF2, so their agreement shows little, and RPBE has no dispersion, so it binds large fragments too weakly. A star marks what is adsorbed. Each fragment is alone in its cell on a clean face, where a film that grows is crowded and rough. Energies are electronic, with no zero-point energy unless they say so. The slab is Co48Si48, with its lowest 48 atoms held, in a cell of 1.17 nm² by 25 Å, with a dipole correction. Its k-mesh is 2×2 shifted for structures and 3×3 for energies, which are extrapolated from a Gaussian smearing of 0.2 eV. Each energy had a search for lower electronic states. rev-vdW-DF2's also tested for a magnet, and the other methods have spin only where it found one. Wavenumbers are with the slab held still, so by the reduced mass the stretch of a bond to one of its atoms is too low, by up to about half where that atom is much the lighter. Reactants and products are each at their lowest found, and apart, from runs that aren't among those timed here. Atoms count as bonded within 1.22 times the sum of their covalent radii plus 0.1 Å, and hollows of different stacking aren't told apart.", "search": "The learned potential PET-MAD began 18 scans and 40 guesses with the bonds half made, and refined the lowest, which it also tried at 24 other places. Another learned potential climbed from 32 copies of the lowest tops. DFT tried 3 of the lowest paths, and a lower one may exist. Moves between sites and conformers are taken to be faster than the step. One calculator jumped between all these structures, which is the likely cause of any warning on its trajectory's energy.", "known_errors": ["Against 15 barriers of small molecules on Ru, Rh, Ir and NiAl, derived from measurements (three are those of functionals that match molecular beams, one of them RPBE), the mean absolute error was 0.41 eV (46% of the mean size) in rev-vdW-DF2, 0.50 (55%) in r²SCAN+rVV10, 0.35 (39%) in optB88-vdW and 0.16 (18%) in RPBE. On average rev-vdW-DF2 put the 7 from the gas 0.56 eV (77%) too low, the 5 splittings on the surface 0.29 eV (31%) too low and the 3 recombinations 0.28 eV (22%) too high. In rev-vdW-DF2, 29 differences between them of over 0.2 eV (0.87 on average) were 58% off, and 86% had the right sign. So rev-vdW-DF2 missed our pass mark (0.2 eV and 25%, with differences under 50% off and 85% right in sign). RPBE met it. Trends between faces are barely tested. No measured case had a halogen, a precursor or a large ligand, or was on Mo or a silicide.", "A random 162 steps were searched again on PET-MAD alone, about three times as hard and from another seed. In rev-vdW-DF2 its top was over 0.1 eV lower (about 14% of a typical barrier) in 24, and that much higher in 11. Only 10 of the lower ones were converged saddles that lead to the products, and those were at most 0.5 eV lower.", "As a test of the program alone, VASP made r²SCAN+rVV10 single points on the same structures for 1099 steps of smaller fragments without spin. Its barriers differed from our DFT code's by a mean 0.004 eV (0.6% of their mean size), and by at most 0.03."], "outcome": "The top is a saddle that was converged on DFT's forces, with a negative curvature along its mode. DFT relaxations from its two sides gave the structures before and after it. Those could stop at 0.05 eV/Å, so either may be a shelf and no true minimum.", "top_above_the_reactants_eV": {"rev-vdW-DF2": 0.34, "r²SCAN+rVV10": 0.38, "optB88-vdW": 0.29, "RPBE": 0.21, "range": "0.17 eV, 56% of their mean size (0.09 eV without RPBE)"}, "reaction_energy_eV": {"rev-vdW-DF2": 0.05, "r²SCAN+rVV10": 0.06, "optB88-vdW": -0.04, "RPBE": -0.14, "range": "0.20 eV, of values near zero (0.10 eV without RPBE)", "signs": "differ"}, "rates": {"about": "By transition-state theory, at kT/h over the highest in free energy of the top and the two sides, with no tunnelling, diffusion or count of equivalent paths. Where two fragments meet, a constant is per site, and is to be multiplied by both coverages. The adsorbate's atoms vibrate harmonically on a rigid slab, with imaginary modes and those under 50 cm⁻¹ raised to that, which understates the entropy of what is loosely bound.", "°C": [200, 300, 400], "forward": {"rev-vdW-DF2_zero_point_change_to_the_top_eV": -0.03, "rev-vdW-DF2_prefactor_over_the_top_at_300_°C_per_s": "2.2e+13", "log10_rate_constant_per_s": {"rev-vdW-DF2": [9.9, 10.6, 11.0], "r²SCAN+rVV10": [9.5, 10.2, 10.8], "optB88-vdW": [10.5, 11.0, 11.4], "RPBE": [11.3, 11.7, 12.0], "range": [1.8, 1.5, 1.2], "range_without_RPBE": [1.0, 0.8, 0.6]}}, "backward": {"rev-vdW-DF2_zero_point_change_to_the_top_eV": -0.01, "rev-vdW-DF2_prefactor_over_the_top_at_300_°C_per_s": "1.5e+12", "log10_rate_constant_per_s": {"rev-vdW-DF2": [9.2, 9.7, 10.1], "r²SCAN+rVV10": [8.9, 9.4, 9.9], "optB88-vdW": [8.7, 9.3, 9.8], "RPBE": [8.5, 9.2, 9.6], "range": [0.7, 0.5, 0.5], "range_without_RPBE": [0.5, 0.4, 0.3]}}}, "in_rev-vdW-DF2": {"apart": {"cyclo[CH(Si)CHCHCHCH]*": "Si to 2 Co and 3 Si; C to 1 Co (×3); C to 1 Si", "(Cp)*": "C to 1 Si; C to 1 Co (×2)", "Si*": "Si to 3 Co and 2 Si"}, "along_the_path": {"before": {"eV_against_the_top_on_the_structures_mesh": -0.18, "parting_Si1–C2_Å": 1.95, "bonded": "Si to 2 Co and 3 Si; C to 1 Co (×3); C to 1 Si"}, "top": {"eV_against_the_top_on_the_structures_mesh": 0.0, "parting_Si1–C2_Å": 2.46, "bonded": "Si to 2 Co and 3 Si; C to 1 Co (×2); C to 1 Si"}, "after": {"eV_against_the_top_on_the_structures_mesh": -0.01, "parting_Si1–C2_Å": 2.87, "bonded": "Si to 3 Co and 2 Si; C to 1 Co (×2); C to 1 Si"}}, "at_the_top": {"bonds_to_the_slab_Å": {"Si1–Co(s)": [2.33, 2.37], "Si1–Si(s)": [2.46, 2.49, 2.91], "C6–Co(s)": [2.17], "C8–Co(s)": [2.07], "C10–Si(s)": [2.01]}, "own_bonds_Å": {"C2–C4": 1.39, "C4–C6": 1.43, "C6–C8": 1.43, "C2–C10": 1.48, "C8–C10": 1.51}, "bader_charge_e": -0.39, "bader_charges_e": {"Si1": 0.27, "C2": -0.14, "C4": -0.03, "C6": -0.11, "C8": -0.14, "C10": -0.49}, "work_function_eV": {"clean": 4.79, "with_it": 4.32}, "d_band_centre_of_the_bonded_atoms_when_clean_eV": -1.15, "largest_move_of_a_slab_atom_Å": 0.24, "wavenumbers_cm-1": "54i 108 131 161 193 205 290 298 333 555 618 722 745 774 797 854 872 899 922 953 1028 1052 1063 1215 1229 1323 1350 1426 3011 3053 3099 3113 3125", "structure_Å": "Si1 0.00 0.00 1.23; C2 -1.87 -0.10 2.82; H3 -1.14 -0.60 3.46; C4 -2.16 1.26 2.83; H5 -1.51 2.04 3.23; C6 -3.44 1.50 2.23; H7 -3.98 2.43 2.38; C8 -4.01 0.24 1.88; H9 -5.07 0.00 2.00; C10 -2.96 -0.82 2.11; H11 -3.28 -1.79 2.53; Co(s) -1.04 0.47 -0.85; Si(s) 1.22 -0.45 -0.86; Si(s) 0.59 2.14 0.10; Si(s) -2.48 -1.08 0.18; Co(s) -0.25 -1.94 -0.04; Co(s) -3.57 1.18 0.09"}}, "run_times": ["a search for a fragment's poses with the learned potential PET-MAD (107 atoms): 1,069 s on 16 vCPUs (AMD EPYC).", "a search for a step's saddles with the learned potential PET-MAD (107 atoms): 2,334 s on 16 vCPUs (AMD EPYC).", "rev-vdW-DF2 search for a saddle and its ends in our DFT code, with the learned potential PET-MAD choosing the steps, 2 runs (107 atoms): 548 to 761 s each on 16 vCPUs (AMD EPYC).", "rev-vdW-DF2 relaxation of a slab in our DFT code (96 atoms): 26 s on 16 vCPUs (AMD EPYC).", "rev-vdW-DF2 single point on a slab in our DFT code, with a search for lower electronic states, 3 runs (96 to 107 atoms): 18 to 810 s each on 16 vCPUs (AMD EPYC).", "r²SCAN+rVV10 single point on a slab in our DFT code, with a search for lower electronic states, 2 runs (96 to 107 atoms): 173 to 245 s each on 16 vCPUs (AMD EPYC).", "optB88-vdW single point on a slab in our DFT code, with a search for lower electronic states, 2 runs (96 to 107 atoms): 42 to 81 s each on 16 vCPUs (AMD EPYC).", "RPBE single point on a slab in our DFT code, with a search for lower electronic states, 2 runs (96 to 107 atoms): 36 to 71 s each on 16 vCPUs (AMD EPYC).", "searches for saddles and their ends with a learned potential, and not DFT (107 atoms): 34 s on one shared H100.", "rev-vdW-DF2 force constants of an adsorbate by finite differences in our DFT code, 2 runs (107 atoms): 826 to 889 s each on 16 vCPUs (AMD EPYC)."]}